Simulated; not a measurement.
{"formula": "YAgNpS4", "space_group": "Imma", "property": "Mössbauer parameters", "of": {"nucleus": "237Np"}, "method": {"name": "r²SCAN+rVV10", "program": "dft", "known_error": "In our tests its isomer shifts missed 6 measured ones by 6 mm/s on average, of a range of 92."}, "notes": ["The parameters are for atoms at rest. They are calculated with harder PAW data than usual. Velocities are for the γ ray of 59.54 keV. The coupling is eQVzz, for the ground level's tabulated quadrupole moment Q of +3886 mb (Stone, IAEA, INDC(NDS)-0833, 2021).", "The isomer shift is against NpAl₂, from the density at the nucleus by a straight line that is fitted to the measured shifts of 6 sites. So few sites, of which only one is in a metal, make the known error itself unsure. The one of Np(VI) was missed by 16 mm/s when it was left out of the fit. We haven't compared this nucleus's calculated couplings with measured ones.", "Spin–orbit coupling is left out, which can move the gradients at and beside Np. In our tests it moved some heavy elements' by next to nothing, and Bi's in Bi₂Se₃ by over half.", "The gradients are those of the magnetic state, whose order, uneven filling of the orbitals or slight distortion can give a site a gradient or an asymmetry that the structure's symmetry forbids.", "The remaining notes are on the crystal's structure and ground state.", "A partly filled 5f shell has several states in r²SCAN, and a calculation can end in one that is up to 0.1 eV per atom above the lowest, with another gap and another ranking of the magnetic orders.", "The ground state's moments on neptunium are the spins alone, without the orbital moments that spin–orbit coupling brings. The real moments on neptunium, and their order, may be quite different, or they may vanish.", "r²SCAN puts the filled 5f levels of neptunium too high and the empty ones too low, so the real gap may be much wider than r²SCAN's.", "r²SCAN+rVV10 can choose the wrong magnetic order, or give one to a crystal that really has none."], "structure": {"cell": {"a": 7.851, "b": 8.039, "c": 11.134}, "sites": [["Ag", "4e", 0, 0.25, 0.632], ["Y", "4c", 0.25, 0.25, 0.25], ["Np", "4a", 0, 0, 0], ["S", "8h", 0, 0.0153, 0.2403], ["S", "8i", 0.2332, 0.25, 0.0044]], "relaxed_in": "r²SCAN+rVV10", "starting_structure": "a calculated one from the Alexandria database"}, "values": {"sites": {"Np": {"isomer_shift_mm_per_s": -3, "quadrupole_coupling_mm_per_s": null}}}, "ground_state": {"method": "r²SCAN+rVV10", "program": "dft", "energy_above_hull_meV_per_atom": null, "magnetic_order": "antiferromagnetic"}, "notes_on_the_results": {"notes": ["At Np the calculation gives a quadrupole coupling eQVzz of −20.18 mm/s, from Vzz = −10.3 at 50° to its shortest bond (to S) and η = 0.68, with Vzz in 10²¹ V/m².", "No quadrupole coupling is given as a value, since the f shell may be partly filled, and this calculation can't be relied on for which of its orbitals are filled.", "No hyperfine field is given, since at Np it usually comes mostly from the 5f electrons' orbital moment, which needs spin–orbit coupling.", "The remaining notes are on the crystal's structure and ground state.", "The f electrons can settle in several states here, and a plain start needn't reach the lowest. So after a first relaxation and search of the magnetic orders, the DFT code searched for it, on coarse settings and with no symmetry imposed. The r²SCAN+rVV10 structure and order were then found again, starting from that search's orbitals. A lower state may still exist, as in a larger cell. The crystal isn't compared with competing phases, since their orbitals weren't searched in that way. The ground state wasn't run with spin–orbit coupling."]}, "run_times": {"this_property": ["r²SCAN+rVV10 single point with electric field gradients (28 atoms, 64 k-points, spin-polarised, 800 eV cutoff): 20 min on 16 vCPUs (Intel Xeon)."]}}